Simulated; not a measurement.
{"formula": "NiBi4", "space_group": "P4/nbm", "property": "relaxed structure and formation energy", "method": {"name": "r²SCAN+rVV10", "program": "dft", "known_error": "On compounds with a large volume per atom in our tests, it missed measured formation enthalpies by 0.06 eV per atom and volumes by 1.7% on average. Its competing phases and elements may have used any of our builds. Put on one zero, their energies agreed within 0.13 meV per atom in nine of ten, but about one magnetic run in fifty ended in another state."}, "notes": ["A learned potential took the relaxation's first steps, and DFT finished it. No distortion of lower symmetry was looked for, except any that an order of spins or orbitals brings, so the crystal may be unstable against one.", "The values with spin–orbit coupling rest on a further run, with no atom moved. All the others leave it out. In our tests on four compounds of Pb, formation energies lay 0.12 eV per atom below measured enthalpies on average without the coupling, and 0.03 below with it.", "The hull is built from a list of measured and predicted phases of these elements, in the same method. Most of those were relaxed by a learned potential and then loosely by DFT, which in a few left the potential's cell as it was.", "In our tests the cohesive energies of 22 transition metals missed by 0.4 eV per atom on average, and a compound carries its elements' errors in proportion.", "Without spin–orbit coupling, which lowers free atoms of Tl, Pb, Bi and Po, the cohesive energy is too high.", "The states at the Fermi level are averaged over about 0.1 eV.", "The formation energy is relative to ferromagnetic fcc Ni and rhombohedral Bi.", "Our list of phases has no other structure of this formula, so none was compared."], "values": {"formation_energy_eV_per_atom": 0.096, "energy_above_hull_meV_per_atom": 98, "cohesive_energy_eV_per_atom": 2.92, "band_gap_eV": 0.0, "states_at_fermi_level_per_eV_per_atom": 0.49, "unenhanced_sommerfeld_coefficient_mJ_per_K2_per_mol_of_atoms": 1.15, "density_g_per_cm3": 11.1, "volume_Å3_per_atom": 26.77, "magnetic_order": "none", "formation_energy_with_spin_orbit_eV_per_atom": 0.134, "band_gap_with_spin_orbit_eV": 0.0, "states_at_fermi_level_with_spin_orbit_per_eV_per_atom": 0.51, "dimensions_of_bonding": 3, "is_polar": false, "nearest_neighbours_Å": {"Ni–Bi": 2.84}, "neighbours": {"Ni": "8 Bi at 2.84 Å", "Bi": "2 Ni at 2.84 Å (108° apart) and 7 Bi at 3.32 to 3.43 Å"}, "lowest_mixture_of_other_formulas": [{"formula": "NiBi2", "space_group": "Pnnm", "share_of_atoms": 0.6, "formation_energy_eV_per_atom": -0.003, "structure_is_by_analogy": true}, {"formula": "Bi", "share_of_atoms": 0.4}], "energy_above_that_mixture_meV_per_atom": 98}, "structure": {"origin_choice": 2, "cell": {"a": 6.519, "c": 6.299}, "sites": [["Ni", "2a", 0.25, 0.25, 0], ["Bi", "8m", 0.0638, 0.9362, 0.2466]], "relaxed_in": "r²SCAN+rVV10", "before_relaxation": {"source": "a calculated one, made by putting other elements into a structure from the Materials Project or the Crystallography Open Database and relaxing it with the learned potential PET-OMat", "space_group": "P4/nbm", "origin_choice": 2, "cell": {"a": 6.666, "c": 6.174}, "sites": [["Ni", "2a", 0.25, 0.25, 0], ["Bi", "8m", 0.0727, 0.9273, 0.2458]]}}, "notes_on_the_results": {"notes": ["No lower state came from starting with parallel or opposed spins."]}, "run_times": {"relaxation_and_ground_state": ["r²SCAN+rVV10 single point, 8 runs: from 5 s (10 atoms, 128 k-points, light settings) to 62 s (20 atoms, 64 k-points, spin-polarised, light settings) on 4 vCPUs, summing to 2.5 min.", "r²SCAN+rVV10 single point, 3 runs (20 atoms, spin-polarised, light settings): from 9 s (4×4×4 k-mesh) to 17 s (64 k-points) on 16 vCPUs (AMD EPYC), summing to 41 s.", "r²SCAN+rVV10 relaxation, 2 runs (10 atoms): 37 s (128 k-points, 7 steps) and 42 s (320 k-points, 5 steps) on 4 vCPUs.", "r²SCAN+rVV10 single point with band energies (10 atoms, 180 k-points, bands at 90 k-points): 28 s on 4 vCPUs (Intel Xeon 6975P-C).", "r²SCAN+rVV10 single point with density of states (10 atoms, 5×5×5 k-mesh, 10×10×10 k-mesh for the density of states): 21 s on 4 vCPUs (Intel Xeon Platinum 8488C).", "r²SCAN+rVV10+SOC single point with density of states (10 atoms, 5×5×5 k-mesh, 10×10×10 k-mesh for the density of states): 32 s on 16 vCPUs (AMD EPYC).", "Together these used 38 vCPU-minutes."]}}